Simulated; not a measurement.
{"formula": "Yb4As3", "space_group": "I-43d", "property": "a calculation that gave no result", "of": {"calculation": "a slab", "settings": {"faces": 3, "most_electrons": 2100, "hybrid_electrons": 1200, "states": true, "thickness": 12, "hybrid": false}, "face": "(2 1 1)", "cut": "2 of 2"}, "method": {"name": "a slab, for the crystal as relaxed in r²SCAN+rVV10", "program": "dft"}, "notes": ["The remaining notes are on the crystal's structure and ground state.", "r²SCAN binds trivalent Yb too weakly, by about 0.6 eV for each Yb atom beyond its usual error, and divalent YbCl₂ by 0.4, in our tests against measurement."], "caution": "The crystal's structure or ground state is in some doubt; see the notes after the results.", "structure": {"cell": {"a": 8.698}, "sites": [["Yb", "16c", 0.0684, 0.0684, 0.0684], ["As", "12a", 0.375, 0, 0.25]], "relaxed_in": "r²SCAN+rVV10", "starting_structure": "a calculated one from the Materials Project"}, "ground_state": {"method": "r²SCAN+rVV10", "program": "dft", "energy_above_hull_meV_per_atom": 0, "magnetic_order": "ferromagnetic", "kind_of_order_is_decided_in_this_method": false}, "notes_on_the_results": {"notes": ["The slab of (2 1 1) gave no values. A run needed more time or memory than it was given.", "The remaining notes are on the crystal's structure and ground state.", "The magnetic order is undecided, since the lowest states are too close to rank with confidence. DFT often gives a metal weak moments that the real one lacks, so this one's may not be real.", "r²SCAN puts ytterbium's filled 4f states too high, which often closes a gap, and then makes its magnetic order unreliable. In that functional the crystal's electrons nearly fill whole bands, so the real one may well be a semiconductor.", "Spin–orbit coupling takes the ground state's density of states at the Fermi level from 2.07 to 5.44 per eV per atom. So large a change may come from a sharp peak, and is then unreliable.", "Spin–orbit coupling takes the ground state's largest spin moment from 0.24 to 0.13 μB.", "Its moment on Yb probably comes from its 4f states lying too high, since divalent Yb has none."]}, "run_times": {"this_calculation": ["The learned potential PET-OMat, first guess at the structure, which DFT may not use (14 atoms): 11 s on 4 vCPUs (AMD EPYC).", "The learned potential PET-OMat, screening and relaxations of candidate slabs, 4 runs (at most 96 atoms): from 52 s (1 face) to 1.7 min (8 faces) on 16 vCPUs (AMD EPYC), summing to 4.9 min.", "r²SCAN+rVV10 relaxation in a fixed cell, 4 runs (spin-polarised, cell with vacuum): from 6.9 min (28 atoms, 25 k-points, 7 steps) to 27 min (56 atoms, 15 k-points, 6 steps) on 16 vCPUs, summing to 60 min.", "r²SCAN+rVV10 relaxation in a fixed cell, 2 runs (84 atoms, spin-polarised, cell with vacuum, 6 steps): 39 min (15 k-points) and 44 min (10 k-points) on 32 vCPUs (Intel Xeon).", "r²SCAN+rVV10 single point, 7 runs (spin-polarised): from 6.2 min (28 atoms, 64 k-points, cell with vacuum) to 43 min (28 atoms, 420 k-points) on 16 vCPUs, summing to 2.2 h.", "r²SCAN+rVV10 single point, 3 runs (spin-polarised, cell with vacuum): from 11 min (56 atoms, 32 k-points) to 42 min (84 atoms, 24 k-points) on 32 vCPUs, summing to 68 min.", "r²SCAN+rVV10 single point, unfinished (14 atoms, 760 k-points, spin-polarised): 5.0 h on 16 vCPUs (Intel Xeon).", "r²SCAN+rVV10 single point, with its SCF unconverged, 2 runs (28 atoms, 456 k-points, spin-polarised): 1.8 to 3.9 h each on 32 vCPUs (AMD EPYC).", "r²SCAN+rVV10 single point, out of memory (28 atoms, 456 k-points, spin-polarised): 2 s on 32 vCPUs (Intel Xeon).", "r²SCAN+rVV10 relaxation in a fixed cell, unfinished (84 atoms, 15 k-points, spin-polarised, cell with vacuum): 8.9 h on 32 vCPUs (Intel Xeon).", "Together these used 679 vCPU-hours."]}}